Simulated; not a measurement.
{"material": "ZrO2 with Er on 6.25% of the cation sites and compensating vacancies on 1.56% of the O sites, as a (001) film at 0% biaxial strain", "wanted": "its permittivity, stiffness and piezoelectric constants", "series": ["ZrO2 with 2 X on cation sites and 1 anion vacancy, in a cell of 32 formula units, as a (001) film at 0% strain: the element X changes", "Fluorite oxides with 2 Er on cation sites and 1 anion vacancy, in a cell of 32 formula units, as a (001) film at 0% strain: the host changes", "ZrO2 with 2 Er on cation sites and 1 anion vacancy, in a cell of 32 formula units, as a (001) film: the strain changes"], "method": "Plane-wave PAW DFT in our DFT code, at 0 K, in a neutral periodic cell of 32 formula units, Zr30Er2O63, with a smooth cutoff centred at 570 eV (510 in HSE06). Structures were searched with the learned potential PET-MAD, and relaxed on the forces of r²SCAN+rVV10. The cations are in one fixed quasi-random arrangement. Vacancies and guest anions are on the lowest sites that a search of each stress-free phase found. The search for the tetragonal phase leans against forms in which Hf and Zr lose their eighth bond, so such a form can lie lower. The film is a bulk cell with no surfaces, whose plane is held at this strain from the same composition's stress-free polar phase (positive is tensile). It can stretch and shear out of that plane. The other phases are clamped to that plane, each in the lowest of the orientations that fit it best. One that wasn't found may last in an orientation that fits less well. The 4f shell of Er is held in the core. Values in r²SCAN, PBEsol and LDA are each relaxed again in that functional, on its own lattice. Gaps are between the last filled and the first empty level on four k-points that include Γ, after a search for lower electronic states, and HSE06's are on the r²SCAN+rVV10 structures. Optical permittivities and Born charges are by perturbation theory, on k-points that our DFT code refines. The ions' harmonic response, the stiffness and the Berry phases are by finite differences on the k-point (¼, ¼, ¼).", "definitions": "Permittivities are relative and at fixed strain, stiffnesses are at fixed field, and piezoelectric constants are the proper ones. All are those of one domain, with no part from moving walls, hopping defects or a change of phase. Axes 1, 2 and 3 are x, y and z, which lie along or near each cell's a, b and c. In the polar phase a is the long axis, and c points along the polarisation as counted from the fluorite structure. The tetragonal phase has a cell like the fluorite's, and its fourfold axis is that of its largest shift, which is usually a. d33f is along the normal of the film, with the plane across it clamped. A mean is a third of the trace. Stiffnesses are the slopes of the stress in the strained state, and C13 is that of σ3. The effective polar frequency is that at which one vibration with all the Born charges' strength would give the ions' part of the permittivity. The shifts are means along axis 3, for a field or a strain along it, and linearity is tested only there. Coordinations are Hoppe's effective ones.", "known_errors": ["Mean errors of r²SCAN+rVV10 against measurements at room temperature, with marks that were set beforehand: monoclinic and polar fluorites' static permittivity, 17% on 4 values (mark 25%); bulk yttria-stabilised zirconia's static permittivity, 21% on 4 values (mark 20%) and 44% on 1 change with doping, which misses; doped tetragonal and cubic films' static permittivity, 41% on 6 values (mark 25%), which misses; yttria-stabilised zirconia's optical permittivity, 9% on 1 value (mark 10%).", "For HfO2 and its alloys alone, the sizes were off by these amounts: static permittivity −31 to +145% (8 values).", "For ZrO2 and its alloys alone, the sizes were off by these amounts: static permittivity −11 to +27% (6 values); optical permittivity +9% (1 value).", "Laboratories differ by up to about half on these permittivities. Stiffnesses, piezoelectric constants, strained films and uncompensated vacancies weren't checked against measurements.", "Against denser k-meshes, in one or two doped cells, the semilocal permittivities, stiffnesses and e33 moved by 0.2% at most, and the shears' e by under 2%, but the one k-point splits tetragonal HfO2's two equal principal values by up to 6%.", "In 16 polar cells VASP, along our DFT code's patterns of shifts, differed on average by 2.9% in the ions' part of ε33, 3.7% in e33 and 0.6% in C33.", "In 3 doped hafnias, the standard deviation between two or three quasi-random arrangements was 0 to 2% in the monoclinic phase's mean static permittivity, 1 to 5% in the polar one's, 18 to 39% in the tetragonal one's and 7 to 43% in e33.", "In 5 doped zirconias, the standard deviation between two or three quasi-random arrangements was 0 to 1% in the monoclinic phase's mean static permittivity, 1 to 10% in the polar one's, 2 to 7% in the tetragonal one's and 3 to 32% in e33."], "phases": {"polar orthorhombic (Pca2₁)": {"mean_static_permittivity": {"r²SCAN+rVV10": 25.1, "r²SCAN": 25.9, "PBEsol": 26.4, "LDA": 24.8}, "static_permittivity_normal_to_the_film": {"r²SCAN+rVV10": 28.0, "r²SCAN": 28.7, "PBEsol": 28.7, "LDA": 27.4}, "static_permittivity_11_22_33": {"r²SCAN+rVV10": [21.1, 26.3, 28.0], "r²SCAN": [21.6, 27.3, 28.7], "PBEsol": [22.3, 28.2, 28.7], "LDA": [21.0, 26.2, 27.4]}, "mean_optical_permittivity": {"r²SCAN+rVV10": 4.98, "r²SCAN": 4.95, "PBEsol": 5.42, "LDA": 5.41}, "e33_C_per_m2": {"r²SCAN+rVV10": -1.49, "r²SCAN": -1.28, "PBEsol": -1.37, "LDA": -1.61}, "e31_C_per_m2": {"r²SCAN+rVV10": -1.24, "r²SCAN": -1.5, "PBEsol": -1.14, "LDA": -0.72}, "e32_C_per_m2": {"r²SCAN+rVV10": -1.77, "r²SCAN": -1.73, "PBEsol": -1.63, "LDA": -1.6}, "e15_C_per_m2": {"r²SCAN+rVV10": -0.17, "r²SCAN": -0.22, "PBEsol": -0.18, "LDA": -0.08}, "e24_C_per_m2": {"r²SCAN+rVV10": 0.71, "r²SCAN": 0.71, "PBEsol": 0.75, "LDA": 0.77}, "d33f_pm_per_V": {"r²SCAN+rVV10": -4.04, "r²SCAN": -3.44, "PBEsol": -3.83, "LDA": -4.32}, "C11_C22_C33_GPa": {"r²SCAN+rVV10": [360, 375, 370], "r²SCAN": [339, 374, 373], "PBEsol": [348, 363, 359], "LDA": [382, 382, 372]}, "C23_C13_C12_GPa": {"r²SCAN+rVV10": [125, 113, 146], "r²SCAN": [125, 105, 135], "PBEsol": [125, 114, 144], "LDA": [133, 131, 164]}, "C44_C55_C66_GPa": {"r²SCAN+rVV10": [82, 77, 112], "r²SCAN": [80, 72, 107], "PBEsol": [76, 73, 107], "LDA": [80, 81, 115]}, "gap_eV": {"r²SCAN+rVV10": 3.72, "r²SCAN": 3.8, "PBEsol": 3.33, "LDA": 3.31, "HSE06": 4.83}, "lattice_constants_A": {"r²SCAN+rVV10": [5.279, 5.075, 5.11], "r²SCAN": [5.294, 5.086, 5.124], "PBEsol": [5.265, 5.064, 5.098], "LDA": [5.219, 5.03, 5.058]}, "what_explains_them_in_r²SCAN+rVV10": {"angles_deg": [89.7, 89.9, 90.0], "volume_per_cation_site_A3": 34.22, "density_g_per_cm3": 6.185, "by_element": {"Er": {"coordination": 6.4, "bond_A": 2.251, "bader_charge_e": 2.2, "mean_born_charge_e": 3.94, "shift_against_O_pm_per_MV_per_cm": 1.22, "shift_against_O_pm_per_percent_of_strain": -1.69}, "Zr": {"coordination": 6.6, "bond_A": 2.144, "bader_charge_e": 2.69, "mean_born_charge_e": 5.34, "shift_against_O_pm_per_MV_per_cm": 0.97, "shift_against_O_pm_per_percent_of_strain": -1.1}, "O": {"coordination": 3.4, "bond_A": 2.147, "bader_charge_e": -1.35, "mean_born_charge_e": -2.67}}, "mean_stress_in_the_plane_GPa": 0.0, "anions'_mean_polar_shift_A": 0.27, "vacancies'_and_guest_anions'_sites": [{"what": "anion vacancy", "bonded_sites": ["Er", "Zr", "Zr"], "nearest_dopant_A": 2.0}], "effective_polar_frequency_per_cm": 299, "ions'_part_of_the_permittivity_33": {"linear": 23.1, "between fields of ±1 MV/cm": 23.1}, "with_the_ions_clamped": {"e33_C_per_m2": 0.61, "C33_GPa": 417}, "ions'_part_of_e33_C_per_m2": {"linear": -2.1, "between strains of ±0.5%": -2.11}}}, "tetragonal (P4₂/nmc)": {"orientation": "It has its fourfold axis in the film's plane.", "mean_static_permittivity": {"r²SCAN+rVV10": 45.5, "r²SCAN": 52.1, "PBEsol": 49.3, "LDA": 40.6}, "static_permittivity_normal_to_the_film": {"r²SCAN+rVV10": 59.2, "r²SCAN": 69.7, "PBEsol": 64.2, "LDA": 50.3}, "static_permittivity's_principal_values": {"r²SCAN+rVV10": [19.9, 53.7, 62.8], "r²SCAN": [19.8, 61.2, 75.3], "PBEsol": [21.3, 58.3, 68.3], "LDA": [21.6, 47.1, 53.2]}, "mean_optical_permittivity": {"r²SCAN+rVV10": 5.01, "r²SCAN": 4.98, "PBEsol": 5.46, "LDA": 5.47}, "gap_eV": {"r²SCAN+rVV10": 4.48, "r²SCAN": 4.51, "PBEsol": 4.02, "LDA": 4.0, "HSE06": 5.58}, "lattice_constants_A": {"r²SCAN+rVV10": [5.279, 5.075, 5.091], "r²SCAN": [5.294, 5.086, 5.105], "PBEsol": [5.265, 5.064, 5.078], "LDA": [5.219, 5.03, 5.033]}, "share_of_Hf_and_Zr_with_eight_bonds_of_those_that_vacancies_allow": {"r²SCAN+rVV10": 0.99, "r²SCAN": 0.95, "PBEsol": 0.99, "LDA": 0.99}, "what_explains_them_in_r²SCAN+rVV10": {"angles_deg": [90.4, 89.9, 90.0], "volume_per_cation_site_A3": 34.1, "density_g_per_cm3": 6.207, "by_element": {"Er": {"coordination": 7.5, "bond_A": 2.31, "bader_charge_e": 2.23, "mean_born_charge_e": 3.98, "shift_against_O_pm_per_MV_per_cm": 1.91}, "Zr": {"coordination": 6.4, "bond_A": 2.15, "bader_charge_e": 2.69, "mean_born_charge_e": 5.39, "shift_against_O_pm_per_MV_per_cm": 2.25}, "O": {"coordination": 3.3, "bond_A": 2.158, "bader_charge_e": -1.35, "mean_born_charge_e": -2.7}}, "mean_stress_in_the_plane_GPa": 2.1, "anions'_mean_tetragonal_shift_along_a_b_c_A": [0.26, 0.0, 0.03], "vacancies'_and_guest_anions'_sites": [{"what": "anion vacancy", "bonded_sites": ["Zr", "Zr", "Zr", "Zr"], "nearest_dopant_A": 4.1}], "effective_polar_frequency_per_cm": 211, "ions'_part_of_the_permittivity_33": {"linear": 54.0, "between fields of ±1 MV/cm": 54.2}}}, "monoclinic (P2₁/c)": {"orientation": "It has its long axis (when stress-free) along the film's normal and its twofold axis in the film's plane.", "mean_static_permittivity": {"r²SCAN+rVV10": 19.3, "r²SCAN": 19.7, "PBEsol": 20.1, "LDA": 18.9}, "static_permittivity_normal_to_the_film": {"r²SCAN+rVV10": 16.4, "r²SCAN": 16.8, "PBEsol": 17.0, "LDA": 16.0}, "static_permittivity's_principal_values": {"r²SCAN+rVV10": [16.1, 20.4, 21.2], "r²SCAN": [16.5, 21.0, 21.5], "PBEsol": [16.8, 21.3, 22.2], "LDA": [15.8, 19.9, 21.0]}, "mean_optical_permittivity": {"r²SCAN+rVV10": 4.82, "r²SCAN": 4.79, "PBEsol": 5.23, "LDA": 5.22}, "gap_eV": {"r²SCAN+rVV10": 4.04, "r²SCAN": 4.11, "PBEsol": 3.62, "LDA": 3.57, "HSE06": 5.15}, "lattice_constants_A": {"r²SCAN+rVV10": [5.279, 5.075, 5.307], "r²SCAN": [5.294, 5.086, 5.336], "PBEsol": [5.265, 5.064, 5.311], "LDA": [5.219, 5.03, 5.263]}, "what_explains_them_in_r²SCAN+rVV10": {"angles_deg": [98.5, 90.1, 90.0], "volume_per_cation_site_A3": 35.16, "density_g_per_cm3": 6.02, "by_element": {"Er": {"coordination": 6.8, "bond_A": 2.26, "bader_charge_e": 2.21, "mean_born_charge_e": 3.89, "shift_against_O_pm_per_MV_per_cm": 0.45}, "Zr": {"coordination": 6.6, "bond_A": 2.136, "bader_charge_e": 2.68, "mean_born_charge_e": 5.26, "shift_against_O_pm_per_MV_per_cm": 0.48}, "O": {"coordination": 3.4, "bond_A": 2.142, "bader_charge_e": -1.34, "mean_born_charge_e": -2.63}}, "mean_stress_in_the_plane_GPa": -1.2, "vacancies'_and_guest_anions'_sites": [{"what": "anion vacancy", "bonded_sites": ["Zr", "Zr", "Zr"], "nearest_dopant_A": 3.5}], "effective_polar_frequency_per_cm": 348, "ions'_part_of_the_permittivity_33": {"linear": 11.8, "between fields of ±1 MV/cm": 11.8}}}}, "r²SCAN+rVV10_structure_of_the_polar_phase": {"cell_A": [[10.558, 0.0, 0.0], [0.0, 10.15, 0.0], [0.01, 0.052, 10.219]], "fractional_positions": {"Er": "0.9878 0.9949 0.9973; 0.7666 0.4841 0.7410", "Zr": "0.9850 0.9910 0.5018; 0.0166 0.7561 0.7506; 0.0178 0.7583 0.2499; 0.9842 0.4916 0.9995; 0.9859 0.4913 0.4970; 0.0153 0.2577 0.7509; 0.0165 0.2598 0.2498; 0.7647 0.9878 0.7474; 0.7675 0.9946 0.2541; 0.7412 0.7681 0.0177; 0.7361 0.7590 0.4984; 0.7656 0.4917 0.2504; 0.7352 0.2580 0.0016; 0.7348 0.2548 0.4973; 0.4849 0.9924 0.9969; 0.4840 0.9945 0.4966; 0.4980 0.7632 0.7411; 0.5136 0.7585 0.2487; 0.4866 0.4904 0.0036; 0.4877 0.4882 0.5037; 0.5155 0.2561 0.7516; 0.5151 0.2587 0.2499; 0.2597 0.9933 0.7500; 0.2651 0.9922 0.2479; 0.2350 0.7571 0.9999; 0.2329 0.7579 0.4984; 0.2669 0.4888 0.7509; 0.2670 0.4916 0.2523; 0.2332 0.2612 0.0041; 0.2342 0.2574 0.5000", "O": "0.8576 0.8496 0.8733; 0.8838 0.8521 0.6252; 0.8674 0.8567 0.3772; 0.8798 0.8531 0.1325; 0.9278 0.5963 0.8251; 0.8239 0.5924 0.5569; 0.9357 0.5887 0.3141; 0.8134 0.5897 0.0651; 0.8719 0.3459 0.8771; 0.8861 0.3522 0.6208; 0.8649 0.3565 0.3737; 0.8846 0.3604 0.1261; 0.9299 0.0870 0.8029; 0.8126 0.0839 0.5648; 0.9336 0.0923 0.3230; 0.8128 0.0957 0.0792; 0.6147 0.8607 0.8737; 0.6295 0.8897 0.6242; 0.6140 0.8912 0.3749; 0.6334 0.9001 0.1264; 0.5843 0.6442 0.5976; 0.6834 0.6608 0.3204; 0.5727 0.6579 0.0710; 0.6145 0.3915 0.8758; 0.6298 0.3805 0.6190; 0.6163 0.3947 0.3731; 0.6347 0.3924 0.1256; 0.6782 0.1484 0.8277; 0.5667 0.1534 0.5733; 0.6799 0.1588 0.3223; 0.5626 0.1603 0.0702; 0.3611 0.8578 0.8714; 0.3799 0.8592 0.6191; 0.3640 0.8560 0.3710; 0.3881 0.8570 0.1205; 0.4450 0.5924 0.8270; 0.3277 0.5976 0.5787; 0.4350 0.5933 0.3280; 0.3215 0.5930 0.0758; 0.3667 0.3566 0.8755; 0.3847 0.3558 0.6258; 0.3676 0.3574 0.3771; 0.3833 0.3564 0.1270; 0.4330 0.0858 0.8174; 0.3160 0.0917 0.5708; 0.4329 0.0913 0.3201; 0.3182 0.0894 0.0679; 0.1186 0.8859 0.8688; 0.1337 0.8930 0.6218; 0.1152 0.8936 0.3744; 0.1403 0.8880 0.1270; 0.1860 0.6536 0.8219; 0.0715 0.6559 0.5724; 0.1833 0.6570 0.3239; 0.0661 0.6605 0.0691; 0.1174 0.3942 0.8754; 0.1367 0.3936 0.6255; 0.1173 0.3928 0.3747; 0.1358 0.4013 0.1262; 0.1800 0.1569 0.8263; 0.0674 0.1591 0.5698; 0.1850 0.1593 0.3212; 0.0716 0.1702 0.0771"}}, "run_times": ["one phase's search with PET-MAD, and its r²SCAN+rVV10 relaxations in our DFT code, 6 runs (95 atoms): 466 to 1,562 s each on 8 vCPUs (AMD EPYC).", "one phase's r²SCAN+rVV10 relaxations in our DFT code as a clamped film, with starts and steps from PET-MAD, 3 runs (95 atoms): 116 to 283 s each on 8 vCPUs (AMD EPYC, Intel Xeon).", "r²SCAN+rVV10 relaxations and responses to fields and strains, for 3 phases, in our DFT code (95 atoms): 5,757 s on 16 vCPUs (Intel Xeon).", "the phases relaxed again in r²SCAN, in our DFT code, with steps from PET-MAD (95 atoms): 177 s on 8 vCPUs (AMD EPYC).", "r²SCAN relaxations and responses to fields and strains, for 3 phases, in our DFT code (95 atoms): 1,752 s on 16 vCPUs (AMD EPYC).", "the phases relaxed again in PBEsol, in our DFT code, with steps from PET-MAD (95 atoms): 154 s on 8 vCPUs (AMD EPYC).", "PBEsol relaxations and responses to fields and strains, for 3 phases, in our DFT code (95 atoms): 1,215 s on 16 vCPUs (AMD EPYC).", "the phases relaxed again in LDA, in our DFT code, with steps from PET-MAD (95 atoms): 202 s on 8 vCPUs (Intel Xeon).", "LDA relaxations and responses to fields and strains, for 3 phases, in our DFT code (95 atoms): 4,885 s on 16 vCPUs (Intel Xeon).", "HSE06 single points in our DFT code, with a search for lower electronic states (95 atoms): 24 s on one H100."]}